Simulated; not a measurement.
{"formula": "Na3Ca4(PO4)3(TeO3)", "space_group": "P6_3", "property": "orbital make-up of the electronic states", "method": {"name": "r²SCAN, with Löwdin's projections of the states", "program": "our DFT code", "known_error": "In our tests on 61 crystals, our DFT code and VASP agreed within 0.05 eV on a centre and 1 point on a share nine times in ten, but another choice of orbitals often changes a share by 10 to 60% of itself, and typically moves a centre by 0.1 eV, or by 0.3 for an early metal's d and 0.7 for a metal's p."}, "notes": ["Our DFT code projects the states on free atoms' orbitals, made orthogonal by Löwdin's method, and our own script averages over energy, so counts and shares are approximate.", "A shell's centre is the mean energy of the middle 80% of its filled states, over all its element's atoms, and its marks are the means around their 10% and 90% points. Its count includes its share of the bonds, so a formally empty shell has one too.", "What a shell has below the lowest energy that is counted, as in the 2s bands of N, O and F, is left out, so its count can be short.", "Energies are from the valence-band top, and states are counted down to −12 eV, or −17 for Te 5s. A shell may have gaps between its marks, so its centre is a mean and needn't be a level. Weight in a distant band can pull a mark far out, and the centre too.", "The shares of the highest filled and the lowest empty state are means over any states that are degenerate with them. Those within 0.3 eV can differ, since a flatter band nearby can outweigh that state.", "The empty d shell of Ca is projected on for the shares, and not for the counts.", "The d shell of Ca is wide enough to take in part of the neighbours' states, so its weight in the filled states can be too high.", "These states are calculated without spin–orbit coupling, which would split Te 5p.", "The remaining notes are on the crystal's structure and ground state.", "The gap in r²SCAN is typically 20 to 30% too narrow, by our tests."], "caution": "Some of these results are doubtful; see the notes after them.", "structure": {"cell": {"a": 10.698, "c": 6.917}, "sites": [["Na", "6c", 0.1589, 0.3392, 0], ["Ca", "2a", 0, 0, 0.2679], ["Ca", "6c", 0.056, 0.5403, 0.7288], ["P", "6c", 0.1662, 0.8198, 0.4891], ["Te", "2b", "1/3", "2/3", 0.1727], ["O", "6c", 0.0598, 0.6634, 0.4302], ["O", "6c", 0.08, 0.9007, 0.5229], ["O", "6c", 0.0981, 0.3766, 0.3315], ["O", "6c", 0.161, 0.6157, 0.0404], ["O", "6c", 0.1903, 0.4261, 0.6788]], "relaxed_in": "r²SCAN", "starting_structure": "a calculated one from the Materials Cloud three-dimensional crystals database, as copied in the data set Massive Atomic Diversity"}, "values": {"filled_shells": {"P 3p": {"electrons_per_atom": 1.1, "centre_eV": -4.71, "lower_mark_eV": -5.1, "upper_mark_eV": -3.1}, "Te 5s": {"electrons_per_atom": 1.3, "centre_eV": -7.26, "lower_mark_eV": -8.6, "upper_mark_eV": -0.1}, "Te 5p": {"electrons_per_atom": 1.9, "centre_eV": -3.32, "lower_mark_eV": -4.5, "upper_mark_eV": -0.5}, "O 2p": {"electrons_per_atom": 5.2, "centre_eV": -2.24, "lower_mark_eV": -5.3, "upper_mark_eV": -0.4}}, "shares_within_0.3_eV_of_the_valence_band_top_percent": {"O 2p": 90, "Te 5p": 4, "Te 5s": 3, "Ca 3d": 2, "the rest": 2}, "shares_within_0.3_eV_of_the_conduction_band_bottom_percent": {"Ca 3d": 27, "Te 5p": 9, "O 2p": 7, "P 3p": 1, "the rest": 56}, "shares_of_the_highest_filled_state_percent": {"O 2p": 75, "Te 5p": 10, "Te 5s": 8, "Ca 3d": 2, "the rest": 4}, "shares_of_the_lowest_empty_state_percent": {"Ca 3d": 27, "Te 5p": 10, "O 2p": 8, "P 3p": 1, "the rest": 56}}, "ground_state": {"method": "r²SCAN", "program": "our DFT code", "energy_above_hull_meV_per_atom": 0, "magnetic_order": "none"}, "notes_on_the_results": {"notes": ["The rest of the states lies in shells that aren't named, such as most elements' outer s, or in no orbital, as between the atoms. At the conduction-band bottom it is so large that the named shells are a poor description. Most metals' empty p shells aren't projected on, so their neighbours' counts and shares take in part of that weight."]}, "run_times": {"this_property": ["Our DFT code, r²SCAN single point with density of states, 2 runs (52 atoms, 36 k-points, 288-point k-mesh for the density of states): 2.4 to 3.1 min each on 16 vCPUs (AMD EPYC).", "Of these, the runs added for the analysis of the shells (methods run: r²SCAN) used 39 vCPU-minutes.", "Of these, the runs added for the analysis of the band edges (methods run: r²SCAN) used 49 vCPU-minutes.", "A calculation may also rest on runs that weren't added for it."]}}